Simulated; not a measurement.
{"formula": "V0.233Ni0.767B", "space_group": "Cmcm", "property": "random alloy", "of": {"alloy": "V1-xNixB", "x": 0.767}, "method": {"name": "r²SCAN on a special quasirandom cell of 60 atoms, at 0 K and without the entropy of mixing", "program": "The DFT code, and icet 4.0 for the arrangement", "known_error": "We have no test on such alloys, and in our tests on eight alloys of two metals, the mixing energy missed the measured or fitted one by 17 meV per atom on average, and by 48 in Cu–Au."}, "notes": ["Neither end member was found to have moments, and the cell was calculated without spin.", "The distances are means over each shared site's 7 nearest atoms.", "Our list of phases has no other structure of this formula, so none was compared."], "structure": {"cell": {"a": 2.977, "b": 7.505, "c": 2.945}, "sites": [[{"V": 0.233, "Ni": 0.767}, "4c", 0, 0.1443, 0.25], ["B", "4c", 0, 0.4336, 0.25]], "relaxed_in": "r²SCAN", "starting_structure": "one between the relaxed VB and NiB, both begun in the structure of VB, which is a measured one from the Crystallography Open Database"}, "values": {"mixing_energy_meV_per_atom": 64.3, "interaction_parameter_eV_per_shared_site": 0.719, "formation_energy_eV_per_atom": -0.338, "density_g_per_cm3": 6.83, "volume_Å3_per_atom": 8.23, "volume_above_vegards_law_percent": 1.0, "mean_nearest_neighbour_distances_Å": {"V–B": 2.19, "Ni–B": 2.17}}, "ground_state": {"method": "r²SCAN", "program": "dft", "energy_above_hull_meV_per_atom": 118}, "notes_on_the_results": {"notes": ["Among measured and predicted phases the hull is of Ni4B3 (Pnma), VB2 (P6/mmm) and Ni2B (I4/mcm), and lies 54 meV per atom below the end members in this structure, from which the mixing energy is taken.", "The mixing energy takes the end members on the cell's own k-points, and would be 64.2 meV per atom with them on their usual meshes. In our tests on small cells of metals, the k-points left errors of up to 4 meV per atom in the mixing energy.", "The structure is the supercell's average, in VB's symmetry, and the atoms lie up to 0.11 Å from its sites. A learned potential took the relaxation's first steps, and DFT finished it.", "The formation energy is relative to ferromagnetic fcc Ni, bcc V and α-rhombohedral B."]}, "run_times": {"this_property": ["r²SCAN single point, 15 runs: from 4 s (4 atoms, 960 k-points, light settings) to 10 s (4 atoms, 960 k-points, spin-polarised, light settings) on 4 vCPUs (AMD EPYC), summing to 98 s.", "r²SCAN single point, 4 runs: from 6 s (8 atoms, 486 k-points, spin-polarised, light settings) to 3.8 min (60 atoms, 210 k-points) on 16 vCPUs (AMD EPYC), summing to 4.2 min.", "r²SCAN relaxation, 4 runs (4 atoms): from 6 s (576 k-points, 7 steps) to 12 s (1,200 k-points, 7 steps) on 4 vCPUs (AMD EPYC), summing to 37 s.", "r²SCAN relaxation, 3 runs: from 10 s (4 atoms, 5,760 k-points, 5 steps) to 7.1 min (60 atoms, 100 k-points, 5 steps) on 16 vCPUs, summing to 7.6 min.", "r²SCAN single point with band energies, 2 runs (4 atoms): 9 s (1,200 k-points, bands at 876 k-points) and 12 s (1,440 k-points, bands at 1,002 k-points) on 4 vCPUs (AMD EPYC).", "The learned potential PET-OMat, first guess at the structure, which DFT may not use (4 atoms): 10 s on 4 vCPUs (AMD EPYC).", "The learned potential PET-MAD, relaxations of the shaken end members, with the choice of their supercell (60 atoms): 30 s on 4 vCPUs (AMD EPYC).", "icet and the learned potential PET-MAD, search for a special quasirandom structure, and its relaxation to start DFT from (60 atoms): 27 s on 4 vCPUs (Intel Xeon).", "Together these used 3.4 vCPU-hours.", "Its runs, timed or not, include those on its pure end members."]}}